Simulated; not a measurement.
{"property": "core-level binding energies and their shifts (XPS)", "surface": "Si(100)-(2×1), with one H on each dimer atom", "species": "What this step leaves on the surface.", "step": "Ligand exchange on a hydrogen-ended face, on Si(100)-(2×1), with one H on each dimer atom: B₂H₆ binds at Si–H and loses H as H₂", "equation": "Si–H* + B₂H₆ → Si–B₂H₅* + H₂", "notation": "A star marks what is bound to the surface.", "molecules": ["B₂H₆, diborane", "H₂, hydrogen"], "structure_from": "r²SCAN+rVV10 in our DFT code relaxed it, after a search with a learned potential. In that functional the step's energy is +0.01 eV, where a negative one is downhill. That doesn't show that the step occurs, and the product may have lower forms.", "series": ["Core levels after a step on several surfaces: B₂H₆ binds at X–H and loses H as H₂, changing the surface", "Core levels after a step on Si(100)-(2×1), with one H on each dimer atom: a precursor of B binds at Si–H and loses H as H₂, changing the rest of the precursor"], "slab": "The slab was cut from the bulk crystal, with 7 atomic layers and an H-capped back. The lowest 2 layers and their H are held. Here its cell has 56 Si, 28 H and 2 B in all, on 1.18 nm², which makes 0.85 of the added species per nm². This is the flat monohydride, whereas a wafer that was last cleaned in HF is rougher and richer in H.", "definition": "A binding energy is the energy that takes one electron out of that atom's core shell, with the other electrons relaxed and the nuclei held, as in the main line of an X-ray photoelectron spectrum (XPS). It counts from the clean face's vacuum level, with the substrate's own lines held where they are on the clean face, as spectra are aligned in practice. A measured spectrum counts from the sample's Fermi level, and so lies several eV lower, so it's the distances between the lines here, the substrate's included, that compare with one. A shift is this line less the other, so that a positive one is a higher binding energy. Its initial-state part is the change in the depth of the shell's Kohn–Sham level without a hole, and its final-state part is the rest, which is negative where the hole is better screened. Satellites, multiplets and vibrations are left out.", "method": "Plane-wave PAW DFT in VASP 6.6.1, in r²SCAN, HSE06 and PBEsol, all on that one structure, with a cutoff of 450 eV, real-space projectors, Gaussian smearing of 0.05 eV, a shifted 2×2 mesh, and the Coulomb kernel cut off across the vacuum. The PAW files are Si_GW, H and B. Each energy is the difference of two self-consistent total energies, with and without the hole (ΔSCF). The hole is spherical and has no spin, and the rest of the core is frozen. The runs have no spin. The electron leaves the slab. Our own classical correction turns the thin slab, with a hole in every cell, into a thick solid with one hole. It treats the hole as a charge in a layered dielectric (after Komsa and Pasquarello, Phys. Rev. Lett. 110, 095505, 2013), whose permittivity is the slab's own answer to a field in r²SCAN. With a hole the bands' fillings are held, with few or no empty bands, so VASP's warnings of too few bands and of their order are expected. The energy is minimised until a step gains under 3 meV, or for at most 16 steps (twice, if those still gain over 30), in PBEsol from the ground state's orbitals, and then in each other functional from the last one's. That aims at the state which grows out of the ground state, though where the hole pulls an empty level down, electrons can drift into it. HSE06 took one point of that mesh, plus r²SCAN's change from there to the whole mesh. Charges are Bader's, from critic2, and count the hole's own. They're only a rough guide to a shift, since a hole makes its atom's basin swell, and the border between two atoms of one element moves easily. So a species' gain of Bader electrons overstates what the hole draws from the slab, most of all where its atom is bonded to the surface. A bond here is a distance within about 0.4 Å of the sum of two covalent radii.", "scale": "The calculation gives only differences, so each functional is made to match one measured line of each element, which no shift depends on: B 1s at 199.98 eV in BCl3 gas (as given by Beach, 1985); Si 2p3/2 at 107.1 eV in SiH4 gas (our estimate from the 107.3 eV that Ozaki et al., 2016 give for Si 2p, which we take for the doublet's centre).", "known_errors": "Our lab check was on bare and ended faces of Si, Ge, diamond and SiC, small organic molecules on Si and Ge, and bare III–V faces. r²SCAN missed 31 measured shifts between two lines of one element in one sample by 0.12 eV on average, or 25% of their mean size (HSE06 by 0.12 eV and PBEsol by 0.14 eV), and by 0.6 at most, and had the right sign in 24 of the 25 of 0.2 eV or more. It missed 6 distances between lines of unlike elements by 0.17 eV on average, or 0.06% (HSE06 by 0.16 eV and PBEsol by 0.24 eV), and by 0.3 at most. In a change of those from one species or surface to another it missed by 0.23 eV, or 25% of the changes' mean size. That met our own marks. It had no case like this one, with such a species on this sort of substrate, so these values' errors may be larger. On the molecules by which we chose the PAW files, r²SCAN's shifts differed on average from those of all-electron PySCF, whose whole core relaxes, by 0.10 eV for B (3%; 5 molecules; 0.12 eV in the final-state part alone) and 0.18 eV for Si (7%; 6 molecules; 0.11 eV in the final-state part alone). In tests on a few insulators and semiconductors, a line moved by 0.03 eV on average and 0.16 at most with the holes twice as far apart, at the same coverage (21 holes, in PBEsol); by 0.03 eV on average and 0.10 at most with a thicker slab (9 holes, in PBEsol); by 0.01 eV on average and 0.08 at most with a finer k-mesh (15 holes, in PBEsol); by 0.03 eV on average and 0.13 at most with a cutoff of 600 eV and exact projectors (9 holes, in r²SCAN). No shift of a surface species from a free molecule was checked against measurements, and such a one also has the error of the face's vacuum level. The lines are for this coverage, and include the field of the species in the other cells. In three PBEsol tests outside metals, a quarter of the coverage moved a line by 0.14 to 0.37 eV, or 14 to 27% of the species' change to the vacuum level. A line also depends on its structure: bonds 0.02 Å shorter moved one molecule's Hf 4f by 0.22 eV.", "doubts_on_the_structure": ["Each line's atom is described by its bonds in the structure that was used."], "substrate": {"about": "Its own lines are of a hole on one atom near the clean slab's middle, which is only 4 Å under its outermost atoms, moved by their initial-state shifts to the mean of that element's atoms there.", "binding_energy_eV": {"Si 2p3/2": {"r²SCAN": 103.85, "HSE06": 103.91, "PBEsol": 103.99}}, "standard_deviation_of_those_atoms'_levels_in_r²SCAN_eV": {"Si": 0.17}, "electronic_permittivity_in_the_slab's_middle_in_r²SCAN": 11.2, "change_of_the_vacuum_level_from_the_clean_face's_in_r²SCAN_eV": -0.08}, "lines": [{"line": "B 1s", "atom": "B1", "which_is": "B in B2H5, bonded to 3 H and B, and to Si of the surface", "atoms_like_it_with_itself": 1, "bond_lengths_ang": {"H": [1.19, 1.31, 1.31], "B": [1.76], "surface Si": [2.02]}, "height_over_the_clean_face's_outermost_heavy_atom_ang": 1.9, "doubt": "Its energy was slow to settle, probably as electrons drifted into a level that the hole pulls down. So every functional's value may include some or all of that transfer, and a measured line may be split, or lie higher. ", "binding_energy_eV": {"r²SCAN": 194.57, "HSE06": 194.51, "PBEsol": 194.75}, "shifts": [{"from": "free B2H6's B bonded to 4 H and B", "eV": {"r²SCAN": -2.23, "HSE06": -2.14, "PBEsol": -2.26}, "initial-state_part_in_r²SCAN_eV": 0.48, "final-state_part_in_r²SCAN_eV": -2.71}], "in_r²SCAN": {"bader_charge_without_and_with_the_hole_e": [0.76, -0.54], "species'_gain_of_bader_electrons_with_the_hole": 0.58, "correction_for_the_hole's_images_already_included_eV": 2.64}}, {"line": "B 1s", "atom": "B2", "which_is": "B in B2H5, bonded to 4 H and B", "atoms_like_it_with_itself": 1, "bond_lengths_ang": {"H": [1.19, 1.19, 1.32, 1.32], "B": [1.76]}, "height_over_the_clean_face's_outermost_heavy_atom_ang": 2.3, "doubt": "Its energy was slow to settle, probably as electrons drifted into a level that the hole pulls down. So every functional's value may include some or all of that transfer, and a measured line may be split, or lie higher. ", "binding_energy_eV": {"r²SCAN": 194.74, "HSE06": 194.69, "PBEsol": 194.81}, "shifts": [{"from": "free B2H6's B bonded to 4 H and B", "eV": {"r²SCAN": -2.07, "HSE06": -1.95, "PBEsol": -2.2}, "initial-state_part_in_r²SCAN_eV": 0.3, "final-state_part_in_r²SCAN_eV": -2.37}], "in_r²SCAN": {"bader_charge_without_and_with_the_hole_e": [1.81, -0.1], "species'_gain_of_bader_electrons_with_the_hole": 0.46, "correction_for_the_hole's_images_already_included_eV": 2.69}}, {"line": "Si 2p3/2", "atom": "Si3", "which_is": "surface Si bonded to 3 Si, and to B of the species", "atoms_like_it_with_itself": 1, "bond_lengths_ang": {"Si": [2.36, 2.36, 2.41], "species B": [2.02]}, "height_over_the_clean_face's_outermost_heavy_atom_ang": 0.0, "binding_energy_eV": {"r²SCAN": 103.87, "HSE06": 103.95, "PBEsol": 104.01}, "shifts": [{"from": "the substrate's own line", "eV": {"r²SCAN": 0.02, "HSE06": 0.03, "PBEsol": 0.02}, "initial-state_part_in_r²SCAN_eV": -0.19, "final-state_part_in_r²SCAN_eV": 0.21}], "in_r²SCAN": {"bader_charge_without_and_with_the_hole_e": [0.55, -1.22], "correction_for_the_hole's_images_already_included_eV": 2.39}}], "agreement_of_the_functionals": {"shifts_whose_sign_they_agree_on": 2, "shifts_whose_sign_they_disagree_on": 0, "other_shifts_within_0.1_eV_of_zero_in_one_or_more": 1, "their_mean_span": "0.13 eV, or 9% of the shifts' mean size"}, "clean_face's_top_atoms'_binding_energies_in_r²SCAN_eV": ["Si bonded to H and 3 Si, 0.0 Å deep: 104.12", "Si bonded to 4 Si, 1.2 Å deep: 103.87"], "structure": {"about": "In Å, with z along the outward normal. The atoms with lines are numbered, and the rest of the species and the slab's nearest atoms follow.", "cell_ang": [[10.872, 0.0, 0.0], [0.0, 10.872, 0.0], [0.0, 0.0, 23.0]], "atoms": ["B1 0.00 0.00 0.00", "B2 -1.69 0.19 0.44", "Si3 0.53 -0.61 -1.85", "H -0.86 -0.83 0.54", "H 0.82 0.27 0.82", "H -2.52 -0.08 -0.37", "H -0.82 1.02 -0.10", "H -1.98 0.58 1.53", "Si -1.23 -1.54 -3.10", "Si 1.48 1.16 -3.10", "Si 2.25 -2.31 -1.87", "H -2.81 2.76 -0.47", "H -2.54 -2.97 -0.48", "H -5.53 0.02 -0.47", "H 2.63 -2.70 -0.48", "H 2.89 2.48 -0.48", "Si -4.11 1.32 -3.08", "Si 0.04 -2.83 -4.59", "Si 2.77 -0.11 -4.59"]}, "run_times": ["the ground state of a slab in VASP, in PBEsol and then r²SCAN, with its answer to a field (86 atoms): 820 s on 16 vCPUs (AMD EPYC).", "the ground state of a slab in VASP, in PBEsol and then r²SCAN and then HSE06 (86 atoms): 667 s on 16 vCPUs (AMD EPYC).", "a core hole of a slab in VASP, in PBEsol and then r²SCAN, 3 runs (86 atoms): 185 to 235 s each on 16 vCPUs (AMD EPYC).", "a core hole of a slab in VASP, in PBEsol and then r²SCAN and then HSE06, 3 runs (86 atoms): 361 to 415 s each on 16 vCPUs (AMD EPYC)."]}